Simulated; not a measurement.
{"formula": "La2Ag4Ga3Sn", "space_group": "P-4m2", "property": "Mössbauer parameters", "of": {"nucleus": "119Sn"}, "method": {"name": "r²SCAN", "program": "dft", "known_error": "In our tests its isomer shifts missed 27 measured ones by 0.12 mm/s on average, and its splittings were typically a quarter off, and too large for tin(II)."}, "notes": ["The parameters are for atoms at rest. Velocities are for the γ ray of 23.87 keV. The splitting has the sign of eQVzz, for the excited level's tabulated quadrupole moment Q of −132 mb (Stone, IAEA, INDC(NDS)-0833, 2021).", "The isomer shift is against CaSnO₃ or SnO₂, from the density at the nucleus by a straight line that is fitted to the measured shifts of 27 sites. How well it ranks similar crystals hasn't been tested.", "Spin–orbit coupling is left out, which can move the gradients at and beside Sn. In our tests it moved some heavy elements' by next to nothing, and Bi's in Bi₂Se₃ by over half."], "values": {"sites": {"Sn": {"isomer_shift_mm_per_s": 1.93, "quadrupole_splitting_mm_per_s": 1.18, "Vzz_1e21_V_per_m2": -14.3, "asymmetry": 0, "Vzz_axis": "along c"}}}, "structure": {"cell": {"a": 4.455, "c": 11.072}, "sites": [["La", "2g", 0, 0.5, 0.24], ["Ag", "1a", 0, 0, 0], ["Ag", "1b", 0.5, 0.5, 0], ["Ag", "2g", 0, 0.5, 0.6442], ["Ga", "1c", 0.5, 0.5, 0.5], ["Ga", "2g", 0, 0.5, 0.873], ["Sn", "1d", 0, 0, 0.5]], "relaxed_in": "r²SCAN", "starting_structure": "a calculated one from the Alexandria database"}, "ground_state": {"method": "r²SCAN", "program": "dft", "energy_above_hull_meV_per_atom": 85, "magnetic_order": "none"}, "notes_on_the_results": {"notes": ["By Löwdin's projections, Sn's valence shell holds 1.42 s and 2.92 p electrons, of which the p orbital along the axis of Vzz holds 1.13 electrons, and the two across it 0.89 each on average. These counts move charge from anions to cations, so they compare only between sites with like neighbours, and to about 0.03 electron. In our tests such counts followed large changes of a gradient, but not always those of about 10%. In a few test crystals an s electron was worth about +3.6 mm/s of shift, and a p electron −0.4."]}, "run_times": {"this_property": ["r²SCAN single point with electric field gradients (10 atoms, 1,690 k-points): 52 s on 16 vCPUs (Intel Xeon).", "r²SCAN single point with electric field gradients (10 atoms, 784 k-points): 1.8 min on 4 vCPUs (Intel Xeon).", "r²SCAN single point (10 atoms, 384 k-points): 84 s on 4 vCPUs (Intel Xeon).", "Together these used 27 vCPU-minutes."]}}